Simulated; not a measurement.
{"formula": "ZnAu2F8", "space_group": "P2_1/c", "property": "point defect", "of": {"defect": "Al on Zn's site"}, "method": {"name": "HSE06 supercell at one k-point, with the atoms held where r²SCAN left them after a search in PBEsol, and corrected for its size", "program": "VASP 6.6.1, with our DFT code for the band gap and the permittivities, and pydefect 0.10.1 for the correction"}, "notes": ["Charges from +1 to −1 were calculated, in a supercell of 88 atoms whose images lie 11.0 Å apart. There, at one mean-value k-point, away from Γ, VASP relaxed eleven defect structures with PBEsol, and then, with r²SCAN, the best at each charge that the defect held. A relaxation stops, often at its first step in the second functional, once it is predicted to gain under 4 meV more in the first or 8 meV in the second, and that gain is counted. One that runs out of steps may have up to 50 meV left. The size correction (after Kumagai and Oba) uses a static permittivity of 4.1 to 6.7 by axis.", "The remaining notes are on the crystal's structure and ground state.", "In our tests on compounds of Rh, Ir, Pd, Pt or Au with oxygen or a halogen, the gap in r²SCAN was typically 30 to 50% narrower than HSE06's, which may itself be too wide."], "caution": "Some of these results are doubtful; see the notes after them.", "values": {"stable_charges": null, "transition_levels": null}, "structure": {"cell": {"a": 5.517, "b": 5.509, "c": 10.777, "beta": 109.73}, "sites": [["Zn", "2a", 0, 0, 0], ["Au", "4e", 0.3673, 0.2057, 0.3367], ["F", "4e", 0.0674, 0.1004, 0.1914], ["F", "4e", 0.1657, 0.2052, 0.4561], ["F", "4e", 0.329, 0.6902, 0.5199], ["F", "4e", 0.4357, 0.7006, 0.2783]], "relaxed_in": "r²SCAN", "starting_structure": "a measured one from the Crystallography Open Database"}, "ground_state": {"method": "r²SCAN", "program": "our DFT code", "energy_above_hull_meV_per_atom": 0, "magnetic_order": "none"}, "notes_on_the_results": {"notes": ["VASP then ran HSE06 on three of the defect's structures and on the perfect cell, with the atoms held. Those are the states that were stable in r²SCAN or might become so, and the hybrid hasn't tested any other charge. The valence-band top is the perfect cell's highest level, moved by r²SCAN's step from its k-point to the true top, and the gap of 3.9 eV is HSE06's by our DFT code. These values leave out spin–orbit coupling, which narrows the ground state's gap by 0.09 eV.", "Its levels in HSE06 aren't settled, since not every run finished soundly.", "Counting from the valence-band top, the study from r²SCAN's energies, in the same gap, has (+1/0) at 2.68 eV; (0/−1) at 3.26 eV. Not all of that study's levels are settled.", "These further numbers aren't settled. HSE06 has only a state at a charge of +1, and so no level.", "The remaining notes are on the crystal's structure and ground state.", "Learned potentials relaxed some other structures of this formula and put them higher, and DFT didn't calculate them, so one may still be lower."], "on_the_method": {"known_error": "Twenty donors' levels were 0.13 eV from measured ones on average, but the eight deeper than 0.1 eV were 0.3 off and the worst 1.2."}}, "run_times": {"this_property": ["Our DFT code, r²SCAN single point (22 atoms, 36 k-points): 16 s on 4 vCPUs (AMD EPYC).", "Our DFT code, HSE06 single point with band energies (22 atoms, 32 k-points, bands at 1 k-point): 2.0 min on 16 vCPUs (AMD EPYC).", "Our DFT code, r²SCAN single point with band energies (22 atoms, 72 k-points, bands at 4 k-points): 27 s on 4 vCPUs (AMD EPYC).", "Our DFT code, r²SCAN DFPT Γ-point phonons, permittivity and Born charges with their ground state (22 atoms, 48 k-points, further k-points of its own for the field's response): 1.8 min on 16 vCPUs (AMD EPYC).", "pydefect, finite-size charge corrections, 12 runs: 2 to 3 s each on 4 vCPUs, summing to 34 s.", "Its runs, timed or not, include those on the perfect crystal, and the semilocal search for the defect's structures."]}}